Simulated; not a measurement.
{"fragment": "CHCHCC", "formula": "C4H2", "face": "C54-TiSi₂(131)", "about": "Part of a network of reactions for the thermal atomic layer deposition of TiSi2 on itself. The slab was cut from the crystal at rev-vdW-DF2's lattice (a = 4.805, b = 8.267, c = 8.541 Å), and is 7.5 Å thick, with its lowest 50% of atoms held and Si and Ti outermost. In rev-vdW-DF2 its surface energy is 10% above that of the lowest face that was tried, (111), at chemical potentials midway between those of the film's equilibria with its two neighbouring solids. In rev-vdW-DF2's tests of this slab with Cl, CO and an adatom, a finer k-mesh than the energies' moved an energy of adsorption by up to 0.01 eV (0.8%), a wider cell (where the site was the same) by 0.008 eV (0.5%), and more held layers by 0.01 eV (0.7%), where the percentages are of those energies' mean size. By rev-vdW-DF2's static energies this ending would take up more Si even at the film's Si-poor limit, so a lone fragment here binds to a face that would probably be partly covered. The film is taken to be this form of the crystal, though it may grow in another, or be amorphous.", "method": "Plane-wave PAW DFT. rev-vdW-DF2 made the structures and vibrations, from starts that learned potentials proposed, and r²SCAN+rVV10, optB88-vdW and RPBE are single points on those structures. optB88-vdW is close kin to rev-vdW-DF2, so their agreement shows little, and RPBE has no dispersion, so it binds large fragments too weakly. A star marks what is adsorbed. Each fragment is alone in its cell on a clean face, where a film that grows is crowded and rough. Energies are electronic, with no zero-point energy unless they say so. The slab is Ti24Si48, with its lowest 36 atoms held, in a cell of 1.11 nm² by 22.5 Å, with a dipole correction. Its k-mesh is 2×2 shifted for structures and 3×3 shifted for energies, which are extrapolated from a Gaussian smearing of 0.2 eV. Each energy had a search for lower electronic states. rev-vdW-DF2's also tested for a magnet, and the other methods have spin only where it found one. Free molecules and solids were relaxed in rev-vdW-DF2 too, in cells and meshes of their own, and each method has one cutoff for them and the slab. Atoms count as bonded within 1.22 times the sum of their covalent radii plus 0.1 Å, and hollows of different stacking aren't told apart. Wavenumbers are with the slab held still, so by the reduced mass the stretch of a bond to one of its atoms is too low, by up to about half where that atom is much the lighter.", "search": "The learned potential PET-MAD relaxed 112 starts, which were made by docking it at random sites. It then tried 64 changes to the lowest. Another learned potential relaxed 144 more starts. DFT relaxed 2 of the proposed structures.", "known_errors": ["Against 9 binding energies of H, O and small molecules on Ru, Rh and Ir, derived from measurements, the mean absolute error was 0.33 eV (29% of the mean size) in rev-vdW-DF2, 0.49 (43%) in r²SCAN+rVV10, 0.33 (29%) in optB88-vdW and 0.29 (25%) in RPBE. In rev-vdW-DF2, all of them were too strong. RPBE's error is mostly that of NH₃ and two alkanes, which it binds too weakly or not at all. In rev-vdW-DF2, 7 differences between them of over 0.2 eV (0.61 on average) were 25% off, and 100% had the right sign. So rev-vdW-DF2 missed our pass mark (0.2 eV and 25%, with differences under 50% off and 85% right in sign). Trends between faces are barely tested. No measured case had a halogen, a precursor or a large ligand, or was on Mo or a compound.", "A random 75 early fragments were searched again, about three times as hard and from another seed. In rev-vdW-DF2 that found a state over 0.1 eV lower (3% of a mean formation energy) in 6 of them, by at most 0.8 eV. The larger ones among them had had about 50 to 65 starts on PET-MAD, where later ones have 112."], "first_starts_that_became_something_else_on_PET-MAD": {"cyclo[C(C)CHCH]*": 2, "cyclo[CCCHCH]*": 1}, "formation_energy_eV": {"reaction": "4 CH4(g) → CHCHCC* + 7 H2(g)", "rev-vdW-DF2": 4.35, "r²SCAN+rVV10": 5.01, "optB88-vdW": 4.35, "RPBE": 5.69, "range": "1.34 eV, 28% of their mean size (0.66 eV without RPBE)", "signs": "agree"}, "in_rev-vdW-DF2": {"bonded": "C to 2 Si and 1 Ti; C to 1 Si and 1 Ti (×2); C to 1 Ti", "bonds_to_the_slab_Å": {"C1–Si(s)": [2.03, 2.11], "C1–Ti(s)": [2.03], "C2–Si(s)": [1.98], "C2–Ti(s)": [2.3], "C3–Ti(s)": [2.32], "C5–Si(s)": [1.9], "C5–Ti(s)": [2.26]}, "own_bonds_Å": {"C1–C2": 1.45, "C2–C3": 1.42, "C3–H4": 1.1, "C3–C5": 1.43, "C5–H6": 1.09}, "bader_charge_e": -2.93, "bader_charges_e": {"C1": -1.25, "C2": -0.77, "C3": -0.1, "H4": 0.05, "C5": -0.9, "H6": 0.04}, "work_function_eV": {"clean": 4.38, "with_it": 4.46}, "d_band_centre_of_the_bonded_atoms_when_clean_eV": 0.95, "largest_move_of_a_slab_atom_Å": 0.31, "wavenumbers_cm-1": "241 294 324 388 414 424 461 570 685 724 865 929 1071 1198 1238 1362 3009 3057", "poses_and_their_eV_above_it_on_the_structures_mesh": [["C to 2 Si and 1 Ti; C to 1 Si and 1 Ti (×2); C to 1 Ti", 0.0], ["C to 2 Si and 1 Ti; C to 1 Si and 1 Ti (×2); C to 1 Ti", 0.24]], "structure_Å": "C1 0.00 0.00 0.80; C2 -1.29 -0.66 0.93; C3 -1.92 -1.48 1.90; H4 -1.39 -1.73 2.83; C5 -3.14 -2.15 1.58; H6 -3.52 -2.89 2.29; Si(s) 0.43 -1.43 -0.69; Si(s) -0.60 1.71 -0.10; Ti(s) 1.78 0.54 -0.01; Si(s) -2.45 -0.21 -0.60; Ti(s) -1.70 -2.68 -0.08; Si(s) -4.36 -1.53 0.27"}, "run_times": ["a search for a fragment's poses with the learned potential PET-MAD (78 atoms): 608 s on 16 vCPUs (Intel Xeon).", "relaxations with a learned potential, and not DFT (78 atoms): 22 s on one shared H100.", "rev-vdW-DF2 relaxation of a slab, 3 runs (72 to 78 atoms): 31 to 266 s each on 16 vCPUs (AMD EPYC, Intel Xeon).", "rev-vdW-DF2 single point on a slab, with a search for lower electronic states, 3 runs (72 to 78 atoms): 17 to 314 s each on 16 vCPUs (AMD EPYC, Intel Xeon).", "r²SCAN+rVV10 single point on a slab, with a search for lower electronic states, 2 runs (72 to 78 atoms): 97 to 122 s each on 16 vCPUs (AMD EPYC).", "optB88-vdW single point on a slab, with a search for lower electronic states, 2 runs (72 to 78 atoms): 41 s each on 16 vCPUs (AMD EPYC, Intel Xeon).", "RPBE single point on a slab, with a search for lower electronic states, 2 runs (72 to 78 atoms): 22 to 38 s each on 16 vCPUs (AMD EPYC, Intel Xeon).", "rev-vdW-DF2 force constants of an adsorbate by finite differences in the DFT code (78 atoms): 323 s on 16 vCPUs (AMD EPYC)."]}